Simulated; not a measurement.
{"molecule": "Ru(CO)2(NH3)", "what": "The cross section and rate for the ionisation of amminedicarbonylruthenium by electrons, with its polarisability, in the gas", "formula": "C2H3NO2Ru", "ligands": {"CO": "carbonyl", "NH3": "ammine"}, "about": "Each species is calculated as one molecule in vacuum, in its lowest form found. Molecules are chosen to fill series, and some have never been made.", "series": ["The ions of M(CO)2(NH3), in the gas", "The ions of Ru(CO)2L (L neutral), in the gas", "The ions of Ru(CO)ₙ(NH3), in the gas"], "method": {"structure": "The lowest form found of the neutral, a singlet, from starts that the learned potential OrbMol-v2 proposed. It was relaxed in ωB97X-D3(BJ), in PySCF.", "cross_section": "The binary-encounter-Bethe (BEB) model of Kim and Rudd (Phys. Rev. A 50, 3954), a formula with no fitted constant, on the binding and kinetic energies of Hartree–Fock orbitals from PySCF 2.15.1. Those are in def2-TZVP. The level with the largest share (98%) of the orbital that ωB97X-D3(BJ)'s ion lacks is moved to ωB97M-V's vertical ionisation energy, as is any that lies above that, and the others keep Hartree–Fock's energies, which are often too deep. The rates depend strongly on those levels, so they're rougher than the peak. It's the total over all the ions that a collision gives, but leaves out excitation followed by autoionisation. Orbitals of like energies are listed together. Atoms beyond Ne have that basis uncontracted, and SBKJC core potentials, after Huo and Kim (Chem. Phys. Lett. 319, 576). Ionisation from those cores is left out.", "on_G₀W₀'s_levels": "The same sum, on ωB97X-D3(BJ)'s orbitals in that basis, with their binding energies from PySCF's G₀W₀ (density-fitted, by analytic continuation), and with no level moved. Each estimates a band of the photoelectron spectrum, without spin–orbit coupling, though beyond about 20 eV a real band often breaks up into satellites. Levels that DFT puts deeper than 40 eV only keep DFT's energies, and are marked so. A level's make-up is Löwdin's, in the free atoms' orbitals.", "dipole_and_polarisability": "ωB97M-V without its VV10 term, in PySCF, with all electrons in x2c-TZVPPall and diffuse functions. The polarisability is the electronic part alone, from the dipole in small static fields."}, "checks_against_measurements": ["On 1 measured peak cross section of a transition metal's compound, BEB on Hartree–Fock's levels is off by 0.30 Å² (2.0%), but that is too few to judge. BEB on G₀W₀'s levels is off by 9.7%.", "The rates, and the cross sections away from the peak, aren't checked.", "On 23 measured first photoelectron bands of transition metals' compounds (mostly closed shells), G₀W₀ is off by a mean of 0.25 eV (2.6%) and at most 0.7 eV, which passes the limit of 5% that was set beforehand. Their deeper levels aren't checked.", "On 16 measured polarisabilities (of hydrides, halides, three metallocenes and OsO4), ωB97M-V is off by a mean of 0.31 Å³ (3.6%), which passes the limit of 6% that was set beforehand, as do its trends. It had no case like this one, so this counts as unchecked."], "vertical_ionisation_energy_eV": {"ωB97M-V": 6.61, "PBE0-D3(BJ)": 6.7, "r²SCAN-D4": 6.78, "B2GP-PLYP-D3(BJ)": 7.1, "CCSD(T)": 6.93}, "Hartree–Fock_orbitals_[binding_eV,kinetic_eV,electrons]": [[7.5, 54.0, 2, "moved to the ionisation energy"], [8.7, 59.7, 2], [8.9, 61.2, 2], [9.9, 61.0, 2], [14.4, 47.5, 2], [15.5, 54.2, 2], [16.2, 51.9, 6], [16.5, 52.1, 2], [17.1, 50.6, 2], [19.3, 36.2, 4], [20.6, 67.4, 4], [33.3, 49.4, 2], [39.4, 76.8, 4], [58.3, 59.2, 6], [85.6, 36.9, 2], [308.3, 436.2, 4], [425.1, 601.8, 2], [560.4, 794.4, 4]], "BEB_cross_section_Å²": {"8 eV": 0.337, "10 eV": 1.1, "12 eV": 2.15, "15 eV": 3.51, "20 eV": 6.05, "30 eV": 10.3, "50 eV": 14.0, "70 eV": 15.1, "100 eV": 15.0, "200 eV": 12.4, "500 eV": 7.57, "1000 eV": 4.66}, "its_peak": {"eV": 82, "Å²": 15.2}, "BEB_rate_coefficient_for_Maxwellian_electrons_m³_per_s": {"kT = 2 eV": {"value": 1.3e-15, "with_the_methods'_highest_and_lowest_ionisation_energies": [1e-15, 1.3e-15]}, "kT = 3 eV": {"value": 6.2e-15, "with_the_methods'_highest_and_lowest_ionisation_energies": [5.4e-15, 6.2e-15]}, "kT = 5 eV": {"value": 2.7e-14, "with_the_methods'_highest_and_lowest_ionisation_energies": [2.5e-14, 2.7e-14]}, "kT = 10 eV": {"value": 1.1e-13, "with_the_methods'_highest_and_lowest_ionisation_energies": [1.1e-13, 1.1e-13]}}, "on_G₀W₀'s_levels": {"G₀W₀_levels_[binding_eV,kinetic_eV,electrons,make-up]": [[6.4, 53.0, 2, "76% Ru 4d"], [7.6, 61.8, 2, "81% Ru 4d"], [7.9, 61.3, 2, "77% Ru 4d"], [8.9, 62.0, 2, "71% Ru 4d, 23% O 2p"], [13.0, 50.0, 2, "57% N 2p"], [14.2, 54.4, 4, "63% O 2p, 26% C 2p"], [14.5, 52.8, 4, "50% O 2p, 28% C 2p"], [14.9, 52.3, 4, "39% O 2p, 24% C 2p"], [17.6, 68.4, 2, "45% O 2p, 22% C 2s"], [18.2, 50.6, 4, "32% N 2p"], [18.4, 37.0, 2, "66% N 2p, 30% H 1s"], [29.6, 50.3, 2, "61% N 2s, 35% H 1s"], [33.2, 77.9, 4, "58% O 2s"], [50.8, 60.2, 2, "99% Ru 4p", "DFT's"], [52.1, 59.5, 4, "97% Ru 4p", "DFT's"], [75.1, 37.3, 2, "95% Ru 4s", "DFT's"], [281.8, 435.4, 4, "99% C 1s", "DFT's"], [394.0, 601.4, 2, "100% N 1s", "DFT's"], [523.7, 793.7, 4, "100% O 1s", "DFT's"]], "BEB_cross_section_Å²": {"8 eV": 0.482, "10 eV": 1.73, "12 eV": 2.96, "15 eV": 4.67, "20 eV": 8.03, "30 eV": 12.8, "50 eV": 16.7, "70 eV": 17.7, "100 eV": 17.5, "200 eV": 14.3, "500 eV": 8.61, "1000 eV": 5.28}, "its_peak": {"eV": 78, "Å²": 17.8}, "BEB_rate_coefficient_for_Maxwellian_electrons_m³_per_s": {"kT = 2 eV": 1.8e-15, "kT = 3 eV": 8.6e-15, "kT = 5 eV": 3.7e-14, "kT = 10 eV": 1.4e-13}, "agreement": "Its first level, at 6.44 eV, is 3% below ωB97M-V's vertical ionisation energy without its spin–orbit shift. Its peak is 17% above that on Hartree–Fock's levels, and its rate at kT = 3 eV is 39% above theirs."}, "in_ωB97M-V": {"dipole_moment_D": 7.57, "mean_polarisability_Å³": 12.9}, "atoms_in_ωB97X-D3(BJ)_Å": "Ru 0.000 0.000 0.000; C 1.066 -1.424 -0.071; O 1.750 -2.356 -0.107; C 1.153 0.759 -1.205; O 1.877 1.234 -1.962; N -1.461 -0.795 1.446; H -0.951 -1.040 2.289; H -1.843 -1.650 1.053; H -2.241 -0.204 1.718", "run_times": ["ωB97X-D3(BJ) relaxations of a neutral species, with its vibrations, and its single points in four functionals and with spin–orbit coupling, and its ions at that structure, its Hartree–Fock orbitals and its dipole in small fields, in PySCF (9 atoms): 979 s on 8 vCPUs (AMD EPYC).", "ωB97X-D3(BJ) single points of a neutral and its cation, with the neutral's Hartree–Fock orbitals and G0W0 levels, in PySCF (9 atoms): 61 s on 4 vCPUs (Intel Xeon)."]}